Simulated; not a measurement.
{"title": "The residual resistivity of amorphous Ti45C30N25", "composition, at.%": {"Ti": 45.0, "C": 30.0, "N": 25.0}, "series": ["The residual resistivity of amorphous Ti–C–N with Ti:C about 3:2", "The residual resistivity of amorphous Ti–C–N with about 25 at.% N"], "method": "The Kubo–Greenwood formula, summed by our own script on the levels and velocities of plane-wave PAW DFT in VASP 6.6.1, in r²SCAN, PBEsol and LDA, all on structures that PBEsol relaxed at 520 eV on 2×2×2 k-points. Each method has one self-consistent run on each cell, on 8 other inequivalent k-points, at 400 eV, with a Gaussian smearing of 0.1 eV and the PBE PAW datasets C, N and Ti_pv. The runs have no spin, and no moments were tried. A periodic cell conducts perfectly by itself, so each one's conductivity, as a mean over directions, was summed with an added scattering rate η of 0.1 to 0.5 eV (a Lorentzian's half width), and fitted to 1/(ρ + aη) + cη. The result is the cells' mean ρ, and the extrapolation is our own. The atoms are at rest, so it leaves out phonons, as well as grain boundaries, surfaces, spin–orbit coupling and localisation beyond the cell.", "structures found by": "Three glasses of 140 atoms in a cube were quenched on the learned potential PET-MAD-XS, which has no spin, with every mass set to 40 u. Each random packing was held at 4200 K for 4 ps, cooled to 1260 K at a fixed volume, in 20 ps, and then further at zero pressure. The learned potential PET-MAD relaxed its atoms, and PBEsol then relaxed those and its volume. That is a far faster quench than any real one, and a deposited film may be less dense, differently ordered, partly crystalline or of several phases.", "our tests": "We haven't tested the size of the glass's cell, or the speed of its quench.", "lab check": "This method missed its lab check on glasses. r²SCAN (or PBEsol, for one with moments) was off by a factor of 1.5 on average, where our limit for passing is 1.35, against the measured resistivities of 14 amorphous alloys of transition metals with Si, Al or N. It was too low for 12 of them, and sevenfold too low for the richest in Si. It also put two of Ti with Si in the wrong order, among three pairs that differ only in composition. All were of two elements, only one had N, and none had Cu, Ru, Rh, Ir, B, C, O or two transition metals.", "doubts": ["Some of these results are doubtful; see the notes after them."], "results": {"r²SCAN": {"the residual resistivity, in µΩ·cm": 308, "the same from each cell alone, µΩ·cm": [324, 284, 316], "the same from η of 0.2 to 0.6 eV, µΩ·cm": 305, "states at the Fermi level, per eV and atom": 0.35}, "PBEsol": {"the residual resistivity, in µΩ·cm": 285, "the same from each cell alone, µΩ·cm": [294, 270, 292], "the same from η of 0.2 to 0.6 eV, µΩ·cm": 284, "states at the Fermi level, per eV and atom": 0.37}, "LDA": {"the residual resistivity, in µΩ·cm": 283, "the same from each cell alone, µΩ·cm": [292, 269, 289], "the same from η of 0.2 to 0.6 eV, µΩ·cm": 282, "states at the Fermi level, per eV and atom": 0.38}}, "the methods' range, as % of their mean": 9, "each element's rough share of the states at the Fermi level within the atoms' spheres, in r²SCAN, %": {"Ti": 88, "C": 7, "N": 5}, "the relaxed cells, in PBEsol": {"density, g/cm³": 4.58, "shortest and typical distance from an atom of the first element to the nearest of the second, Å": {"N–N": [2.37, 2.73], "N–C": [1.32, 2.79], "N–Ti": [1.85, 1.97], "C–C": [1.34, 1.43], "C–Ti": [1.96, 2.08], "Ti–Ti": [2.57, 2.79]}}, "the first cell": {"vectors, Å": [[11.304, 0.0, 0.0], [0.0, 11.304, 0.0], [0.0, 0.0, 11.304]], "atoms, Å": [["C", 10.26, 4.48, 6.17], ["C", 0.49, 9.18, 3.24], ["C", 11.15, 10.25, 2.63], ["C", 6.62, 2.47, 6.96], ["C", 4.4, 1.02, 10.59], ["C", 1.59, 4.1, 5.73], ["C", 3.01, 4.07, 0.56], ["C", 2.92, 3.24, 1.76], ["C", 1.12, 8.67, 11.05], ["C", 5.24, 6.41, 4.41], ["C", 10.37, 7.0, 3.72], ["C", 2.23, 5.07, 8.71], ["C", 8.61, 3.63, 8.71], ["C", 1.23, 7.27, 8.12], ["C", 4.56, 1.74, 4.88], ["C", 8.87, 9.79, 0.78], ["C", 9.95, 0.76, 5.43], ["C", 8.78, 1.48, 5.72], ["C", 2.09, 6.47, 9.02], ["C", 6.19, 1.03, 2.46], ["C", 9.94, 10.84, 3.14], ["C", 11.21, 8.43, 5.77], ["C", 2.83, 3.59, 3.16], ["C", 10.88, 7.27, 5.0], ["C", 7.48, 1.13, 2.99], ["C", 5.74, 1.86, 7.92], ["C", 5.0, 7.3, 0.29], ["C", 7.33, 7.64, 10.31], ["C", 0.52, 5.89, 0.42], ["C", 2.1, 9.09, 0.68], ["C", 5.91, 4.11, 1.67], ["C", 0.74, 1.43, 0.86], ["C", 4.73, 6.55, 3.1], ["C", 3.28, 9.83, 0.4], ["C", 11.21, 4.17, 2.68], ["C", 10.64, 3.17, 3.48], ["C", 8.06, 8.61, 4.37], ["C", 6.23, 10.93, 5.38], ["C", 4.97, 3.14, 4.57], ["C", 0.42, 4.62, 6.52], ["C", 5.3, 9.89, 5.51], ["C", 1.34, 0.91, 4.16], ["N", 4.66, 6.36, 10.69], ["N", 6.57, 10.38, 10.89], ["N", 4.07, 5.17, 6.58], ["N", 7.29, 5.01, 5.68], ["N", 8.14, 7.47, 1.67], ["N", 3.22, 9.32, 3.48], ["N", 9.97, 8.66, 9.49], ["N", 10.65, 6.56, 0.48], ["N", 10.67, 3.32, 10.35], ["N", 3.6, 0.5, 2.3], ["N", 6.11, 7.8, 7.59], ["N", 3.14, 2.02, 7.14], ["N", 2.96, 7.94, 6.02], ["N", 8.21, 0.6, 8.87], ["N", 10.54, 5.66, 8.98], ["N", 1.79, 6.44, 3.22], ["N", 9.18, 1.57, 1.08], ["N", 6.2, 5.28, 8.18], ["N", 4.06, 8.69, 9.21], ["N", 1.41, 0.71, 5.48], ["N", 0.17, 2.0, 7.77], ["N", 5.62, 10.54, 8.2], ["N", 5.72, 9.46, 2.27], ["N", 8.8, 7.32, 6.96], ["N", 3.02, 10.38, 7.4], ["N", 2.13, 2.64, 9.76], ["N", 1.74, 0.06, 9.57], ["N", 7.88, 5.69, 3.2], ["N", 8.81, 4.41, 0.96], ["N", 7.95, 6.42, 10.41], ["N", 0.1, 10.39, 7.56], ["N", 10.31, 0.2, 10.14], ["N", 7.03, 2.2, 10.93], ["N", 4.82, 3.77, 9.8], ["N", 8.54, 10.19, 6.86], ["Ti", 8.71, 6.37, 5.04], ["Ti", 5.95, 8.95, 9.36], ["Ti", 11.17, 2.46, 5.57], ["Ti", 6.35, 4.74, 3.87], ["Ti", 0.43, 1.59, 9.97], ["Ti", 4.85, 11.05, 0.87], ["Ti", 8.71, 10.26, 10.04], ["Ti", 10.75, 6.45, 7.12], ["Ti", 6.85, 8.8, 0.74], ["Ti", 0.24, 10.09, 9.6], ["Ti", 7.28, 5.67, 1.12], ["Ti", 10.42, 3.13, 1.02], ["Ti", 4.35, 8.25, 4.64], ["Ti", 2.23, 5.96, 6.81], ["Ti", 7.27, 8.78, 6.25], ["Ti", 4.15, 8.36, 1.85], ["Ti", 1.63, 0.47, 7.47], ["Ti", 6.62, 1.66, 4.78], ["Ti", 3.11, 7.77, 10.54], ["Ti", 1.68, 8.01, 4.39], ["Ti", 1.61, 4.99, 1.94], ["Ti", 4.44, 5.48, 1.31], ["Ti", 6.8, 7.56, 3.24], ["Ti", 0.01, 10.58, 4.92], ["Ti", 7.57, 6.68, 8.39], ["Ti", 4.48, 2.19, 2.76], ["Ti", 5.74, 6.14, 6.38], ["Ti", 8.32, 3.57, 6.51], ["Ti", 3.38, 5.19, 4.39], ["Ti", 5.2, 2.86, 0.12], ["Ti", 4.37, 5.42, 9.01], ["Ti", 9.4, 1.53, 3.39], ["Ti", 9.91, 9.01, 7.46], ["Ti", 9.93, 0.57, 7.65], ["Ti", 9.27, 7.89, 0.01], ["Ti", 8.45, 10.68, 4.75], ["Ti", 4.77, 3.3, 6.55], ["Ti", 10.47, 0.08, 0.97], ["Ti", 1.54, 8.91, 7.04], ["Ti", 9.38, 8.8, 2.77], ["Ti", 0.29, 5.28, 4.43], ["Ti", 1.16, 2.28, 2.71], ["Ti", 2.62, 2.34, 5.1], ["Ti", 9.26, 4.89, 10.3], ["Ti", 4.38, 8.94, 7.21], ["Ti", 10.53, 3.79, 8.27], ["Ti", 1.78, 3.3, 7.78], ["Ti", 2.12, 10.49, 2.34], ["Ti", 7.71, 0.18, 1.08], ["Ti", 7.6, 2.88, 1.46], ["Ti", 7.24, 0.41, 7.17], ["Ti", 8.92, 1.89, 10.21], ["Ti", 9.65, 5.85, 2.25], ["Ti", 0.74, 7.67, 1.67], ["Ti", 3.51, 10.63, 9.48], ["Ti", 3.94, 2.2, 9.03], ["Ti", 1.35, 4.36, 10.4], ["Ti", 4.85, 10.79, 3.59], ["Ti", 6.63, 3.5, 8.91], ["Ti", 2.66, 1.82, 0.27], ["Ti", 6.28, 0.6, 9.71], ["Ti", 4.51, 0.4, 6.79], ["Ti", 0.18, 7.22, 9.93]]}, "notes_on_the_results": {"doubts": ["Above about 300 µΩ·cm, localisation and the functionals' too small gaps matter, so the true value may be far higher.", "Up to 40 of a cell's light atoms ended within 1.6 Å of another, and so are bonded to each other."]}, "run_times": ["melting and quenching, on the learned potential PET-MAD-XS, 3 runs (140 atoms): 1,068 to 1,659 s each on 4 vCPUs (AMD EPYC, Intel Xeon).", "relaxations with the learned potential PET-MAD, and not DFT, 3 runs (140 atoms): 30 to 42 s each on 4 vCPUs (AMD EPYC).", "PBEsol relaxation, in VASP, 8 runs (140 atoms): 298 to 2,218 s each on 32 vCPUs (AMD EPYC, Intel Xeon).", "r²SCAN single point with optical matrix elements, in VASP, 3 runs (140 atoms): 953 to 1,211 s each on 32 vCPUs (AMD EPYC, Intel Xeon).", "PBEsol single point with optical matrix elements, in VASP, 3 runs (140 atoms): 709 to 755 s each on 32 vCPUs (AMD EPYC, Intel Xeon).", "LDA single point with optical matrix elements, in VASP, 3 runs (140 atoms): 679 to 796 s each on 32 vCPUs (AMD EPYC, Intel Xeon)."]}